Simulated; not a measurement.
{"property": "binding of a point defect to a dislocation", "host": "GaP", "host_structure": "zinc-blende", "dislocation": "30° Shockley partial", "burgers_vector": "1/6⟨112⟩, 2.23 Å long", "line": "⟨110⟩", "glide_plane": "{111}", "core": "P core", "form": "glide set, with its core atoms paired along the line", "defect": "interstitial Be", "series": ["Interstitials at the 30° Shockley partial (P core) in GaP, by defect", "Interstitial Be at the dislocations of GaP, by dislocation"], "definition": "The defect's energy in the perfect crystal less that at its best place found at the core, each over the same cell without it, so that a positive value means attraction. The defect is defined by the atoms added and removed, and may take any shape. The main value has the Fermi level at the middle of each method's own gap, and on each side the charge that HSE06 makes stable there, among those found. The cores' own bands keep their filling.", "cell": "A periodic cell of 576 atoms, 15.4 Å long along the line, has two straight dislocations of opposite sign, joined by a ribbon of intrinsic stacking fault. Each lies 19 Å from the nearest other, and the cell was strained to cancel its mean stress, except along the line. The two cores are chemically unlike, and can carry opposite charges, which shifts each one's electrostatic potential. One dislocation takes the defect.", "method": "Plane-wave PAW DFT in our DFT code, at 0 K, with no vibrations or spin–orbit coupling. Every run has a cutoff of 330 eV (the middle of its fade, and below the program's default for many elements) and Gaussian smearing of 0.01 eV. r²SCAN relaxed the structures, at its own lattice. The values in HSE06 and a dielectric-dependent r²SCAN hybrid (10.7% exact exchange, which is 1/ε∞ in r²SCAN) are single points on those. Each supercell's energy follows our DFT code's search for lower electronic states, magnetic ones included. The reference is a perfect supercell of 576 atoms with the same length along the line. Forces are under 0.02 eV/Å, at the k-point (¼, ¼, ¼). Charged cells have Kumagai and Oba's correction, with r²SCAN's static permittivity (a mean of 11.4), and the two cells are aligned by the potential at the atoms farthest from the cores. A charge counts only where our own test finds its carriers bound to the defect, and not spread through the cell or along a core. A carrier that only a hybrid's own relaxation would trap is missed.", "search": "At the core the learned potential PET-MAD made 96 relaxations, from unlike hollows and other places and from random leaps. At each charge of the main search another learned potential relaxed 76 starts. In 120 more in all, the interstitial had changed places with a near atom. DFT relaxed 26 structures: the lowest of those, and at other charges its own lowest, and some for their likeness to the crystal's best. The perfect crystal was searched likewise, with 10 in DFT.", "known_errors": "This kind of calculation missed its small check against measurements. In Si, r²SCAN binds neutral O 44% and neutral B 90% more strongly than measured, and neutral Au 53% more weakly, though measurements average over sites. A weaker check of sites, mostly against images of nitride alloys, passed with 9 of 10: in eight cases in GaN, AlN and diamond (four from one experiment) r²SCAN puts the solute on the observed side of the core, as its size alone would, and in GaN it picks the dislocation that gathers more Al, but not the one that gathers more Mg. Binding energies in other hosts, and the charge levels, are unchecked. In 15 repeats, a cell with 1.8 times the atoms changed r²SCAN's binding by 0.025 eV (3%) on average, and by up to 0.08 eV (20%) for a charged dopant in GaAs. In 5, a longer line changed it by 0.016 eV (1%) on average. In 29 random cases, two searches from different seeds, one twice as wide and neither with exchanges of atoms, gave main values within 0.05 eV in 25. For a vacancy and an interstitial in SiC they differed by 0.6 and 0.7 eV (19 and 66%). In 6 cases the energy at some charge differed by over 0.1 eV, so the other charges and the levels are less sure. On 67 bindings in 14 semiconductors, r²SCAN in VASP differed by 0.024 eV (2%) on average, and at most by 0.18 eV (43%), for Cu in InP. That leaves out five in which VASP ended in another spin state, and those in which it gave no value. In 58 tests of r²SCAN, PBEsol and RPBE on small cells, these settings gave forces within 0.5% of those at 600 eV with the default cores.", "charge": {"at_the_core": 0, "in_the_perfect_crystal": 2}, "binding_energy_eV": {"r²SCAN": 2.52, "HSE06": 2.27, "dielectric-dependent r²SCAN hybrid": 2.54}, "by_charge": {"+3": {"r²SCAN at the core": "changes the other dislocation's bonds, probably by passing carriers to it", "r²SCAN in the perfect crystal": "not calculated"}, "+2": {"r²SCAN at the core": "4 P + 2 Ga at 2.23–2.77 Å, 0.0 μB, and metastable, as freeing carriers to a band gains 0.81 eV", "r²SCAN in the perfect crystal": "4 P + 6 Ga at 2.30–2.84 Å, 0.0 μB"}, "+1": {"r²SCAN at the core": "changes the other dislocation's bonds, probably by passing carriers to it", "r²SCAN in the perfect crystal": "4 P + 6 Ga at 2.30–2.83 Å, 1.0 μB"}, "0": {"r²SCAN at the core": "3 P + 1 Ga at 2.03–2.53 Å, 0.0 μB", "r²SCAN in the perfect crystal": "4 P + 1 Ga at 2.11–2.37 Å, 0.0 μB", "binding_eV": {"r²SCAN": 2.76, "HSE06": 2.7}}, "−1": {"r²SCAN at the core": "2 P at 2.00 Å, 1.0 μB, but not stable while the clean core is neutral, so the core itself may hold these carriers", "r²SCAN in the perfect crystal": "not calculated"}, "−2": {"r²SCAN at the core": "3 P + 1 Ga at 1.99–2.40 Å, 0.0 μB, but not stable while the clean core is neutral, so the core itself may hold these carriers", "r²SCAN in the perfect crystal": "leaves electrons in a band"}}, "charge_levels": {"about": "Transitions between the charges that count, in eV above the perfect crystal's valence edge, so with no shallow, hydrogen-like ones. HSE06 has only the charges that r²SCAN makes stable, or nearly so, in or near its gap, at the core or in the crystal. The core's are given only within the window in which the clean core stays neutral, as judged by the clean array's bands and by opening a bond to trap two carriers.", "r²SCAN": {"crystal's_gap": 1.85, "in_the_perfect_crystal": {"+2/0": 1.04}, "window": [0.29, 1.0], "at_the_core": "none found", "binding_eV_with_the_Fermi_level_at_the_window's_ends": [1.26, 2.68]}, "HSE06": {"crystal's_gap": 2.23, "in_the_perfect_crystal": {"+2/0": 1.33}, "window": [0.36, 1.34], "at_the_core": "none found", "binding_eV_with_the_Fermi_level_at_the_window's_ends": [0.76, 2.7]}}, "by_place": {"about": "r²SCAN's binding at each unlike place that it relaxed, with the charge +2 there and in the perfect crystal. It leaves out 4 where the defect didn't hold that charge or the other dislocation changed, which may be lower.", "columns": ["x from the core's middle (Å)", "y", "the clean site's volume (% over the crystal's)", "nearest atoms", "binding (eV)"], "rows": [[-1.3, -4.6, -1.7, "4 P + 2 Ga at 2.23–2.77 Å"], [1.6, 4.9, 3.0, "4 P at 2.25–2.41 Å"], [2.8, 1.8, 2.2, "4 P + 2 Ga at 2.23–2.76 Å"]]}, "structures_in_r²SCAN": {"about": "Of the main states. Atoms are given in Å from the guest, with z along the line, and at the core y normal to {111}. The crystal's nearest neighbours are 2.36 Å apart. An interstitial's clean site is the six nearest atoms of the clean cell. A Löwdin charge depends on its basis, and suits only a comparison of the two places.", "clean_core": {"period_ang": 7.71, "in_7.71_ang_of_line": {"rings_of_3_4_5_or_7_atoms": {"5": 3}, "atoms_without_their_four_usual_neighbours": {"P bonded to 3 Ga and 1 P": 2}}, "shortest_and_longest_bonds_ang": {"Ga–P": [2.31, 2.46], "P–P": [2.26, 2.26]}, "least_and_greatest_bond_angle_deg": [90, 126]}, "at_the_core": {"ang_from_the_core's_middle": 1.1, "side": "the extra half-plane's (compressed)", "clean_site's_Voronoi_volume_percent_over_the_crystal's": 1.4, "nearest_atoms": "3 P + 1 Ga at 2.03–2.53 Å", "host_atoms_that_moved_over_0.3_bonds": 2, "Lowdin_charge_e": 1.42, "moment_added_to_the_cell_muB": 0.0, "atoms": ["Be 0.00 0.00 0.00", "P 0.69 -0.05 1.91", "P 0.63 -0.03 -1.96", "P -2.37 0.12 0.27", "Ga -1.44 1.02 -1.81", "Ga -1.35 0.98 2.35", "Ga 0.67 -2.38 1.89", "Ga 0.65 -2.36 -2.01", "Ga 2.77 0.91 1.50", "Ga -2.60 -2.27 0.14", "P 1.76 -3.11 -0.09", "P -1.04 3.30 -1.27", "Ga 2.72 0.93 -2.36", "P 3.86 0.11 -0.43", "P -1.56 -3.10 -1.83", "P -1.55 -3.09 2.04", "P 2.46 3.23 1.08"]}, "in_the_perfect_crystal": {"nearest_atoms": "4 P + 6 Ga at 2.30–2.84 Å", "host_atoms_that_moved_over_0.3_bonds": 0, "Lowdin_charge_e": 1.51, "moment_added_to_the_cell_muB": 0.0, "charge_correction_eV": 0.27, "atoms": ["Be 0.00 0.00 0.00", "P 2.17 0.77 0.00", "P -0.01 -2.30 0.00", "P -1.09 0.77 -1.88", "P -1.09 0.77 1.88", "Ga 2.30 -1.63 0.00", "Ga 1.15 1.64 2.00", "Ga 1.15 1.64 -2.00", "Ga -1.16 -1.63 2.00", "Ga -1.16 -1.63 -2.00", "Ga -2.32 1.64 0.00"]}}, "run_times": ["r²SCAN relaxation of the host alone in the dipole's cell, with a search for lower electronic states, in our DFT code (576 atoms): 46 s on one H200.", "a search of a defect's sites and shapes, with the learned potential PET-MAD, 2 runs (576 atoms): 325 to 620 s each on 16 vCPUs (AMD EPYC).", "r²SCAN relaxation of the defect in the dipole's cell, with a search for lower electronic states, in our DFT code, 26 runs (577 atoms): 43 to 165 s each on one H100.", "relaxations with a learned potential, and not DFT, 14 runs (577 atoms): 8 to 24 s each on one shared H100.", "r²SCAN relaxation of the host after the guest has left, in the dipole's cell, with a search for lower electronic states, in our DFT code, 4 runs (576 atoms): 55 to 71 s each on one H100.", "HSE06 single point of the defect in the dipole's cell, with a search for lower electronic states, in our DFT code, 3 runs (577 atoms): 87 to 92 s each on one H100.", "HSE06 single point of the host alone in the dipole's cell, with a search for lower electronic states, in our DFT code (576 atoms): 86 s on one H100.", "r²SCAN relaxation of carriers that the clean core traps, in the dipole's cell, with a search for lower electronic states, in our DFT code, 2 runs (576 atoms): 45 to 58 s each on one H200.", "HSE06 single point of carriers that the clean core traps, in the dipole's cell, with a search for lower electronic states, in our DFT code (576 atoms): 82 s on one H200.", "dielectric-dependent r²SCAN hybrid single point of the defect in the dipole's cell, with a search for lower electronic states, in our DFT code (577 atoms): 119 s on one H100.", "dielectric-dependent r²SCAN hybrid single point of the host alone in the dipole's cell, with a search for lower electronic states, in our DFT code (576 atoms): 116 s on one H200.", "r²SCAN relaxation of the host alone in the perfect supercell, with a search for lower electronic states, in our DFT code (576 atoms): 35 s on one H200.", "r²SCAN relaxation of the defect in the perfect supercell, with a search for lower electronic states, in our DFT code, 10 runs (577 atoms): 41 to 105 s each on one H100.", "HSE06 single point of the defect in the perfect supercell, with a search for lower electronic states, in our DFT code, 3 runs (577 atoms): 87 to 101 s each on one H100.", "HSE06 single point of the host alone in the perfect supercell, with a search for lower electronic states, in our DFT code (576 atoms): 79 s on one H200.", "dielectric-dependent r²SCAN hybrid single point of the defect in the perfect supercell, with a search for lower electronic states, in our DFT code (577 atoms): 122 s on one H100.", "dielectric-dependent r²SCAN hybrid single point of the host alone in the perfect supercell, with a search for lower electronic states, in our DFT code (576 atoms): 112 s on one H200."]}